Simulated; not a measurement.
{"formula": "GaP2O6F", "space_group": "C2/c", "property": "lattice thermal conductivity", "of": {"temperature_K": 300}, "method": {"name": "harmonic phonons by finite displacements in r²SCAN", "program": "Our DFT code for the forces and phonopy 4.13 for the interpolation, with our own scripts for the force constants and sums", "known_error": "In our tests of r²SCAN, 11 of 136 crystals with a measured structure had an imaginary mode, and in 7 crystals whose lowest mode was at 20i to 73i cm⁻¹, VASP's lay within 9 cm⁻¹ of it."}, "notes": ["The remaining notes are on the crystal's structure and ground state.", "The gap in r²SCAN is typically 20 to 30% too narrow, by our tests."], "caution": "Some of these results are doubtful; see the notes after them.", "values": {"conductivity_W_per_m_K": null}, "structure": {"cell": {"a": 10.956, "b": 11.875, "c": 4.208, "beta": 111.11}, "sites": [["Ga", "4e", 0, 0.2237, 0.25], ["P", "8f", 0.2322, 0.4203, 0.5541], ["O", "8f", 0.1279, 0.1073, 0.369], ["O", "8f", 0.1324, 0.3369, 0.3649], ["O", "8f", 0.2045, 0.4575, 0.8809], ["F", "4e", 0, 0.774, 0.25]], "relaxed_in": "r²SCAN", "starting_structure": "a calculated one from the Alexandria database"}, "ground_state": {"method": "r²SCAN", "program": "our DFT code", "energy_above_hull_meV_per_atom": 73, "magnetic_order": "none"}, "notes_on_the_results": {"notes": ["No conductivity was calculated, since the Boltzmann equation needs every phonon to be real.", "There are imaginary modes at 3 of the 6 wavevectors that were calculated. The lowest calculated mode is 176i cm⁻¹ at Γ. It has 61% of its kinetic energy on Ga and 26% on F, and moves the atoms mostly along c. F moves furthest. So the crystal would distort at 0 K, unless zero-point motion prevents it. Heat can make such a structure stable, which harmonic phonons can't show."]}, "run_times": {"this_property": ["Our DFT code, r²SCAN single point, 33 runs (20 atoms, 48 k-points): 14 to 32 s each on 4 vCPUs, summing to 13 min.", "Our DFT code, r²SCAN single point, 106 runs (40 atoms, 24 k-points): 10 to 41 s each on 16 vCPUs (Intel Xeon), summing to 36 min.", "Our DFT code, r²SCAN DFPT permittivity and Born charges with their ground state (20 atoms, 36 k-points, further k-points of its own for the field's response): 14 s on 16 vCPUs (Intel Xeon).", "phonopy, phonon spectrum and thermal properties from given force constants (20 atoms): 6 s on 4 vCPUs (AMD EPYC).", "phonopy, phonon density of states from given force constants (20 atoms): 3 s on 4 vCPUs (AMD EPYC).", "Together these used 11 vCPU-hours."]}}